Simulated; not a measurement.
{"formula": "Ba2Ti3O8", "space_group": "C2/m", "property": "band gap", "method": {"name": "HSE06, without phonons or spin–orbit coupling, but for the values that name the coupling", "program": "dft"}, "notes": ["HSE06's band edges were sought on its k-mesh, at points where the ground state's bands lie at or near their edges, and where its own levels pointed to a narrower gap. So a place that symmetry doesn't fix is usually taken from those bands, and is only rough.", "Coordinates of k are in the reciprocal axes of the conventional cell."], "values": {"band_gap_eV": 4.32, "gap_type": "indirect", "valence_top_at": "near k = (0, 0.28, 0)", "conduction_bottom_at": "Γ", "least_direct_gap_eV": 4.36, "least_direct_gap_at": "Γ", "band_gap_with_spin_orbit_eV": 4.32}, "structure": {"cell": {"a": 12.451, "b": 6.184, "c": 5.179, "beta": 109.71}, "sites": [["Ba", "4i", 0.2776, 0, 0.8266], ["Ti", "2a", 0, 0, 0], ["Ti", "4h", 0, 0.264, 0.5], ["O", "4i", 0.09, 0, 0.3957], ["O", "4i", 0.4026, 0, 0.5192], ["O", "8j", 0.0881, 0.2157, 0.8802]], "relaxed_in": "r²SCAN", "starting_structure": "a calculated one from the Alexandria database"}, "ground_state": {"method": "r²SCAN", "program": "dft", "energy_above_hull_meV_per_atom": 77, "band_gap_eV": 3.09, "magnetic_order": "none"}, "notes_on_the_results": {"notes": ["At their nearest, the two edges' k-points lie 0.28 Å⁻¹ apart.", "Spin–orbit coupling doesn't change the gap in r²SCAN on this structure, and so is taken not to change HSE06's."], "on_the_method": {"known_error": "In our tests on 35 oxides of early transition metals to which it gave over 4 eV, HSE06's gap was always wider than the measured one, mostly an edge of absorption, by 1.0 eV on average."}}, "run_times": {"this_property": ["HSE06 single point with band energies (13 atoms, 30 k-points, bands at 6 k-points): 14 s on 16 vCPUs (AMD EPYC).", "r²SCAN+SOC single point with band energies (13 atoms, 48 k-points, with a search for the band edges over many further k-points): 13 s on 16 vCPUs (AMD EPYC).", "Together these used 7.2 vCPU-minutes.", "Of these, the runs added for a study of the band edges with spin–orbit coupling (methods run: r²SCAN+SOC) used 3.5 vCPU-minutes.", "A calculation may also rest on runs that weren't added for it."]}}